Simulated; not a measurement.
{"formula": "Y2VO5", "space_group": "C2/c", "property": "vacancy", "of": {"defect": "Y vacancy", "charge": 0}, "method": {"name": "r²SCAN+U (U = 1 eV on V) supercell, relaxed in a fixed cell", "program": "dft"}, "notes": ["Only the neutral defect was calculated, though in a crystal with a gap a charged one may cost less.", "An element's sites are numbered in the order in which the structure lists them.", "The remaining notes are on the crystal's structure and ground state.", "r²SCAN+U can choose the wrong magnetic order, or give one to a crystal that really has none.", "A U can give moments to a compound with one d electron that really has none, as it does the metal SrVO₃, and VO₂, whose ions really pair."], "caution": "The crystal's structure or ground state is in some doubt; see the notes after the results.", "values": {"formation_energy_with_its_atom_put_in_its_element_eV": null, "element_as": null, "change_of_net_moment_muB": null}, "structure": {"cell": {"a": 15.083, "b": 6.828, "c": 10.261, "beta": 121.76}, "sites": [["Y", "8f", 0.0326, 0.2396, 0.4558], ["Y", "8f", 0.1339, 0.1418, 0.8328], ["V", "8f", 0.1856, 0.4037, 0.3102], ["O", "8f", 0.0202, 0.1036, 0.903], ["O", "8f", 0.0781, 0.515, 0.1473], ["O", "8f", 0.1115, 0.191, 0.3084], ["O", "8f", 0.194, 0.1595, 0.6675], ["O", "8f", 0.2064, 0.4299, 0.9577]], "relaxed_in": "r²SCAN+U (U = 1 eV on V)", "starting_structure": "a calculated one from the Materials Project"}, "ground_state": {"method": "r²SCAN+U", "program": "dft", "energy_above_hull_meV_per_atom": 68, "magnetic_order": "ferromagnetic", "kind_of_order_is_decided_in_this_method": false}, "notes_on_the_results": {"notes": ["Its energy isn't settled. Of the 60 atoms over 5.0 Å away, it moves 1 by more than the 0.5 Å that is allowed. The largest such move is O's 0.59 Å, so the supercell may be too small for it, or the crystal unstable. It changes how the orbitals are filled over 5.0 Å away, so the supercell has left the crystal's state. In a supercell of 96 atoms that repeats every 10.3 Å, the calculation gave 6.65 eV for the vacancy on Y1, against hcp Y (space group P6_3/mmc, ferromagnetic in r²SCAN, unlike the real metal; the moments lower that metal by about 40 meV per Y atom). The cell's net moment changed by −3.00 μB. A lone vacancy's energy in this crystal may be very different, so nothing here counts as a value. A learned potential (PET-OMat) gave DFT its first guess. Two further starting structures for DFT, on one of the sites, had a new bond between two of the vacancy's anions. One of those gave the lowest form, though those anions moved apart again. Such a starting structure might lower another site too.", "The remaining notes are on the crystal's structure and ground state.", "The magnetic order is undecided, since the lowest states are too close to rank with confidence.", "The gap depends on the order: in r²SCAN+U and on the same k-points, another state, with opposed spins and no net moment, has a gap that is 0.10 eV wider."]}, "run_times": {"this_property": ["The learned potential PET-OMat, relaxations of a supercell with a vacancy (95 atoms, 2 defect positions): 3.5 min on 16 vCPUs (AMD EPYC).", "r²SCAN+U relaxation in a fixed cell, 20 runs (6 k-points, spin-polarised): from 2.5 min (95 atoms, 7 steps) to 12 min (95 atoms, 35 steps) on 16 vCPUs (AMD EPYC), summing to 2.2 h.", "r²SCAN+U single point, 2 runs (32 atoms, spin-polarised): 20 s (18 k-points) and 45 s (36 k-points) on 4 vCPUs (Intel Xeon 6975P-C).", "r²SCAN+U single point, 6 runs (95 atoms, 12 k-points, spin-polarised): 98 s to 2.2 min each on 16 vCPUs (AMD EPYC), summing to 11 min.", "Together these used 40 vCPU-hours.", "Its runs, timed or not, include those on the perfect crystal, but not any shared ones behind its element's energy."]}}